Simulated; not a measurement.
{"material": "amorphous Fe₆₈Zr₂₀Co₁₂", "nominal_atomic_percent": {"Co": 12.0, "Fe": 68.0, "Zr": 20.0}, "how_its_cells_were_made": "The learned potential PET-OMat-S 1.0 cooled 4 melts of about 100 atoms (starting temperature 1500 to 1600 K) at 12 to 13 K/ps, with its pressure corrected to DFT's, to 45% of their starting temperature, and then to 300 K in a few ps. VASP, in r²SCAN at one k-point, with collinear spin from a ferromagnetic start, then relaxed each glass's atoms and volume at 0 K. So fast a quench leaves more disorder than a real glass has, and the composition may really crystallise or unmix.", "cell": "Number 1 of 4. One cell's values scatter about the glass's.", "atoms_in_the_cell": {"Co": 12, "Fe": 68, "Zr": 20}, "structure": {"method": "A learned potential's quench, relaxed in r²SCAN by VASP.", "cubic_cell_side_angstrom": 11.162, "positions_angstrom": {"Co": [[2.92, 5.87, 8.21], [4.62, 9.51, 5.46], [7.24, 2.3, 10.26], [4.29, 2.54, 4.96], [7.9, 1.65, 3.36], [6.11, 9.28, 3.44], [1.55, 7.24, 10.31], [0.85, 6.18, 1.3], [3.16, 0.2, 0.55], [5.92, 2.75, 3.18], [1.32, 10.74, 6.69], [9.15, 9.39, 9.96]], "Fe": [[6.76, 2.91, 5.54], [5.06, 2.68, 0.72], [6.45, 8.68, 9.88], [10.69, 9.86, 8.06], [10.16, 0.62, 3.15], [2.92, 4.51, 6.34], [6.55, 6.42, 8.87], [6.34, 4.9, 1.7], [10.4, 9.32, 2.96], [10.53, 7.78, 0.38], [10.35, 5.43, 10.34], [2.33, 6.24, 3.47], [5.99, 7.62, 5.59], [8.15, 0.93, 5.56], [0.7, 9.55, 10.22], [8.68, 0.78, 1.07], [0.14, 4.77, 3.34], [9.65, 2.95, 2.33], [7.43, 2.91, 1.36], [9.88, 5.45, 5.24], [8.89, 5.72, 8.19], [8.39, 10.81, 7.67], [2.2, 4.08, 1.68], [0.39, 2.99, 9.78], [7.47, 1.75, 7.92], [5.46, 0.86, 6.48], [4.85, 8.1, 7.71], [11.11, 7.13, 3.49], [0.72, 2.51, 3.08], [7.7, 4.76, 10.45], [6.91, 4.04, 8.12], [9.84, 2.59, 4.67], [7.03, 9.95, 5.65], [0.15, 4.0, 0.9], [6.36, 7.05, 2.68], [9.27, 3.42, 8.89], [1.95, 4.95, 10.4], [7.46, 5.63, 6.17], [10.57, 7.55, 8.99], [3.33, 0.23, 5.02], [10.55, 7.5, 6.42], [6.3, 6.76, 0.21], [2.44, 3.81, 4.14], [2.57, 3.33, 8.58], [1.06, 1.17, 4.94], [7.96, 4.29, 3.88], [9.41, 3.08, 11.16], [8.08, 10.49, 3.42], [4.16, 7.85, 3.57], [8.47, 7.11, 10.26], [1.28, 10.94, 3.04], [5.01, 8.75, 1.26], [0.63, 3.6, 5.61], [4.15, 7.02, 9.8], [7.18, 11.01, 10.03], [3.82, 10.17, 2.95], [2.79, 1.83, 6.74], [4.82, 3.19, 7.18], [3.49, 7.02, 5.82], [5.75, 0.47, 4.12], [6.0, 10.28, 8.01], [5.06, 5.64, 7.25], [8.91, 3.7, 6.59], [3.63, 10.5, 7.37], [1.19, 6.15, 5.53], [2.77, 2.58, 10.94], [10.34, 10.19, 0.85], [4.28, 4.15, 2.45]], "Zr": [[7.93, 8.88, 1.2], [5.18, 5.2, 4.54], [4.84, 1.37, 9.27], [4.88, 4.49, 10.03], [10.72, 1.7, 7.17], [1.78, 0.55, 9.1], [8.4, 7.65, 4.32], [9.73, 0.75, 9.75], [3.31, 1.62, 2.67], [0.36, 5.1, 7.9], [8.13, 8.23, 7.58], [8.99, 5.68, 1.65], [0.58, 1.23, 0.81], [1.84, 8.93, 4.74], [3.74, 6.4, 1.21], [1.79, 8.85, 1.51], [1.86, 8.3, 7.86], [5.93, 0.24, 1.33], [3.88, 9.56, 10.06], [10.06, 10.18, 5.46]]}}, "density": {"method": "The volume that VASP's r²SCAN gave after the learned potential's quench.", "known_error": "Against 31 measured amorphous metals it was 3% high on average, and its root-mean-square error in a change was 9%.", "g_per_cm3": 7.56}}